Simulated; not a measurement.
{"material": "amorphous Ga₀.₆Al₀.₄O₁.₅ on InP", "family": "amorphous insulators on silicon, germanium and other cubic channels", "design": {"channel": "InP", "host": "Ga", "guest": "Al", "share": 0.4, "nitrogen": 0}, "what": "one periodic stack of amorphous Ga₀.₆Al₀.₄O₁.₅ and InP(001), with two interfaces", "formula": "Al27Ga41In48O114P40", "method": "A stack is periodic, with two abrupt interfaces on InP(001), and has no native oxide, interlayer, hydrogen or fixed charge. Both of the channel's faces end in In. The insulator has just enough extra anions to take the electrons of the faces' cut bonds. The insulator was melted and quenched between the faces by the learned potential PET-MAD, with every mass set to 25 u, under restraints that keep the channel whole, its back bonds free of anions, the anions apart and the film unpolarised. Then r²SCAN relaxed it for up to about eight steps at one k-point, with the channel's inner planes held, and lined up the two sides by the potentials at their atoms. The insulator's edges are medians over 6 cells of the glass alone, which PET-MAD quenched and r²SCAN relaxed. They are from PBE0 with 1/ε∞ of exact exchange, in one snapshot of PET-MAD's zero-point and 300 K vibrations. The channel's edges are HSE06's at r²SCAN's lattice, with the valence edge raised as spin–orbit coupling raises r²SCAN's. The code is our DFT code, but for the channel's lattice and spin–orbit shift and the glass's ε∞, which are VASP's.", "check_against_measurements": {"summary": "This method failed its check, against internal photoemission from one group on 12 channels and photoemission from seven groups on silicon. Between channels, a change in the insulator's conduction edge over the channel's valence edge was 0.68 eV off (root mean square), where 0.5 was allowed and predicting no change gives 0.70. A change of insulator was 0.69 eV off for electrons, against 0.64, and 0.87 for holes, against 0.92. Without silica, both were about twice as far off as predicting no change. Against internal photoemission, the conduction edges of insulators other than silica lay 0.5 eV too low on silicon, on average, and 0.5 eV too high on germanium. Barriers for holes were 0.7 eV too high on average, and Al₂O₃'s and HfO₂'s on silicon 0.9 to 2.3 eV too high. Nine of the alloy channels weren't compared, SiGe among them. The channel's gap, which the barrier for electrons subtracts, is unchecked, as are the density, the permittivity and the bonds.", "properties": {}}, "caveats": ["The potential feels no long-range field, and it sets where the ions near the interface end up, and so the interface's dipole. Melting eight pairs again in r²SCAN moved their mean barriers by up to 0.7 eV, and the standard errors leave that out.", "A stack has a gap if r²SCAN gives it over 0.3 eV at its one k-point. The others are averaged in, and the mean is unsound if they are the majority.", "By our own rule, a cell is partly crystallised if its cations' strongest Bragg peak is over half a perfect crystal's. Glassy ones have 0.15 to 0.4 of it, and some lie between.", "The hybrid's gaps of these glasses can miss those of real films by about 2 eV either way. Silica's is 9.9 eV against a measured 8.9 (Afanas'ev and Stesmans, 2000)."], "this_stack": {"electron_barrier_ev": 1.746, "hole_barrier_ev": 2.309, "r2scan_gap_at_one_k_point_ev": 1.706}, "mean_of_all_stacks": {"electron_barrier_ev": 1.161, "hole_barrier_ev": 2.893, "percent_with_a_gap": 100.0}, "partly_crystallised": false, "strongest_bragg_peak_of_the_cations": 0.142, "mean_atom_of_the_channel_faces": {"bonds_to_insulator_anions": 2.312, "bonds_to_insulator_cations": 0.562, "bonds_along_the_face": 0.0, "share_with_under_four_bonds": 0.0}, "largest_force_left_ev_angstrom": 0.105, "quench_ps": 13.8, "structure_from_learned_potential": {"lattice_angstrom": [[11.81, 0.0, 0.0], [0.0, 11.81, 0.0], [0.0, 0.0, 33.89]], "sites_fractional": [["In", 0.9768, 0.9664, 0.4361], ["In", 0.2786, 0.2817, 0.4343], ["In", 0.0165, 0.5195, 0.4253], ["In", 0.2553, 0.7511, 0.4238], ["In", 0.4915, 0.9587, 0.4438], ["In", 0.8163, 0.2772, 0.4419], ["In", 0.5203, 0.4941, 0.4337], ["In", 0.7543, 0.7345, 0.4366], ["P", 0.1377, 0.378, 0.3882], ["P", 0.3864, 0.1203, 0.4004], ["P", 0.1229, 0.8803, 0.3887], ["P", 0.389, 0.6187, 0.3892], ["P", 0.648, 0.3618, 0.3961], ["P", 0.8889, 0.1254, 0.3945], ["P", 0.6304, 0.8719, 0.3947], ["P", 0.8763, 0.6298, 0.3872], ["In", 0.0055, 0.2514, 0.3481], ["In", 0.2563, 0.0095, 0.3499], ["In", 0.003, 0.7534, 0.3458], ["In", 0.2573, 0.5058, 0.3462], ["In", 0.5072, 0.2473, 0.3517], ["In", 0.7509, 0.0046, 0.3508], ["In", 0.506, 0.7542, 0.3483], ["In", 0.7481, 0.4975, 0.3484], ["P", 0.125, 0.125, 0.3049], ["P", 0.375, 0.375, 0.3049], ["P", 0.125, 0.625, 0.3049], ["P", 0.375, 0.875, 0.3049], ["P", 0.625, 0.125, 0.3049], ["P", 0.875, 0.375, 0.3049], ["P", 0.625, 0.625, 0.3049], ["P", 0.875, 0.875, 0.3049], ["In", 0.0, 0.0, 0.2614], ["In", 0.25, 0.25, 0.2614], ["In", 0.0, 0.5, 0.2614], ["In", 0.25, 0.75, 0.2614], ["In", 0.5, 0.0, 0.2614], ["In", 0.75, 0.25, 0.2614], ["In", 0.5, 0.5, 0.2614], ["In", 0.75, 0.75, 0.2614], ["P", 0.125, 0.375, 0.2178], ["P", 0.375, 0.125, 0.2178], ["P", 0.125, 0.875, 0.2178], ["P", 0.375, 0.625, 0.2178], ["P", 0.625, 0.375, 0.2178], ["P", 0.875, 0.125, 0.2178], ["P", 0.625, 0.875, 0.2178], ["P", 0.875, 0.625, 0.2178], ["In", 0.0, 0.25, 0.1742], ["In", 0.25, 0.0, 0.1742], ["In", 0.0, 0.75, 0.1742], ["In", 0.25, 0.5, 0.1742], ["In", 0.5, 0.25, 0.1742], ["In", 0.75, 0.0, 0.1742], ["In", 0.5, 0.75, 0.1742], ["In", 0.75, 0.5, 0.1742], ["P", 0.125, 0.125, 0.1307], ["P", 0.375, 0.375, 0.1307], ["P", 0.125, 0.625, 0.1307], ["P", 0.375, 0.875, 0.1307], ["P", 0.625, 0.125, 0.1307], ["P", 0.875, 0.375, 0.1307], ["P", 0.625, 0.625, 0.1307], ["P", 0.875, 0.875, 0.1307], ["In", 0.999, 0.0007, 0.0869], ["In", 0.2603, 0.2419, 0.0865], ["In", 0.9961, 0.5016, 0.0853], ["In", 0.2408, 0.7584, 0.0887], ["In", 0.4991, 0.0029, 0.0853], ["In", 0.7465, 0.2583, 0.0864], ["In", 0.5029, 0.4954, 0.0874], ["In", 0.7515, 0.7491, 0.0865], ["P", 0.1379, 0.3754, 0.0459], ["P", 0.3706, 0.1146, 0.0383], ["P", 0.1122, 0.8682, 0.0425], ["P", 0.3755, 0.6342, 0.0496], ["P", 0.6201, 0.3743, 0.0391], ["P", 0.8791, 0.1362, 0.0441], ["P", 0.6383, 0.8859, 0.0429], ["P", 0.8572, 0.6145, 0.0404], ["In", 0.0306, 0.2345, 0.0038], ["In", 0.2253, 0.9802, 0.9921], ["In", 0.9688, 0.7521, 0.9988], ["In", 0.2552, 0.516, 0.0046], ["In", 0.5131, 0.2262, 0.9957], ["In", 0.7636, 0.0176, 0.9968], ["In", 0.4924, 0.7677, 0.0076], ["In", 0.6992, 0.5245, 0.9897], ["Al", 0.7302, 0.7817, 0.8006], ["Al", 0.7232, 0.2267, 0.7641], ["O", 0.1286, 0.8995, 0.5925], ["O", 0.3337, 0.611, 0.5033], ["O", 0.5627, 0.6381, 0.9714], ["O", 0.3869, 0.8197, 0.7157], ["O", 0.0171, 0.1214, 0.8988], ["Ga", 0.5307, 0.759, 0.678], ["Ga", 0.7175, 0.2291, 0.8443], ["O", 0.3484, 0.4257, 0.5549], ["Al", 0.5865, 0.8287, 0.8872], ["Ga", 0.9255, 0.4574, 0.7181], ["O", 0.796, 0.1086, 0.9398], ["O", 0.1724, 0.2553, 0.4823], ["O", 0.0857, 0.989, 0.483], ["Ga", 0.053, 0.3525, 0.5015], ["O", 0.4693, 0.7337, 0.9], ["Al", 0.8649, 0.5802, 0.9213], ["Al", 0.4656, 0.608, 0.9321], ["O", 0.9614, 0.5982, 0.8856], ["Ga", 0.87, 0.0055, 0.7756], ["O", 0.8569, 0.2392, 0.8694], ["O", 0.4379, 0.0803, 0.7184], ["Ga", 0.2387, 0.7854, 0.7083], ["O", 0.1721, 0.9561, 0.9312], ["O", 0.3733, 0.4085, 0.4611], ["Al", 0.4334, 0.4029, 0.5988], ["Ga", 0.1075, 0.2003, 0.6723], ["Ga", 0.3382, 0.1913, 0.7378], ["O", 0.0698, 0.7743, 0.8296], ["O", 0.447, 0.2965, 0.7081], ["O", 0.1989, 0.6937, 0.6647], ["O", 0.7356, 0.9384, 0.789], ["O", 0.06, 0.4404, 0.7487], ["Al", 0.4684, 0.9378, 0.7298], ["Al", 0.3928, 0.4739, 0.5076], ["O", 0.5316, 0.9597, 0.9041], ["Ga", 0.3414, 0.3626, 0.6756], ["Ga", 0.6552, 0.6199, 0.5106], ["Al", 0.8738, 0.3183, 0.648], ["Ga", 0.2521, 0.3775, 0.8733], ["Ga", 0.8157, 0.0917, 0.6042], ["O", 0.0437, 0.239, 0.8105], ["O", 0.7455, 0.3411, 0.7967], ["Ga", 0.6072, 0.0033, 0.818], ["O", 0.9873, 0.8308, 0.6624], ["O", 0.3911, 0.3169, 0.8686], ["O", 0.7945, 0.5188, 0.7375], ["Ga", 0.9971, 0.9465, 0.6973], ["Ga", 0.3696, 0.8573, 0.8042], ["Ga", 0.1173, 0.9005, 0.5325], ["O", 0.9788, 0.6914, 0.6042], ["O", 0.2397, 0.2447, 0.6947], ["O", 0.4052, 0.8607, 0.5517], ["Ga", 0.4297, 0.14, 0.6213], ["Al", 0.8998, 0.1976, 0.9184], ["O", 0.3689, 0.8403, 0.4615], ["O", 0.9689, 0.8605, 0.5438], ["O", 0.1841, 0.673, 0.7453], ["O", 0.6982, 0.0739, 0.8606], ["Ga", 0.1736, 0.6323, 0.5008], ["O", 0.719, 0.8734, 0.9118], ["O", 0.6889, 0.6245, 0.792], ["O", 0.9418, 0.0048, 0.827], ["O", 0.618, 0.832, 0.837], ["Al", 0.3399, 0.7546, 0.8722], ["Al", 0.1107, 0.8303, 0.9169], ["O", 0.7291, 0.8386, 0.5508], ["Al", 0.1798, 0.6139, 0.9304], ["O", 0.228, 0.8624, 0.7819], ["Al", 0.8533, 0.8391, 0.9296], ["O", 0.5785, 0.641, 0.707], ["O", 0.7565, 0.3548, 0.5431], ["O", 0.3691, 0.2802, 0.6212], ["O", 0.5773, 0.9873, 0.4988], ["O", 0.4868, 0.9301, 0.7812], ["O", 0.8513, 0.1508, 0.7578], ["O", 0.9184, 0.5044, 0.8151], ["Ga", 0.1511, 0.9762, 0.7573], ["Ga", 0.7357, 0.8666, 0.7003], ["O", 0.5624, 0.1326, 0.6438], ["O", 0.2026, 0.778, 0.5162], ["Ga", 0.5987, 0.346, 0.5334], ["O", 0.9977, 0.9392, 0.754], ["Al", 0.6933, 0.6338, 0.7375], ["Ga", 0.1704, 0.1209, 0.9182], ["Al", 0.2043, 0.0246, 0.5954], ["O", 0.9705, 0.858, 0.8963], ["Ga", 0.3568, 0.0472, 0.8715], ["O", 0.1455, 0.1341, 0.9751], ["O", 0.7415, 0.1868, 0.4874], ["O", 0.6876, 0.1993, 0.7151], ["O", 0.8854, 0.9024, 0.9754], ["O", 0.1871, 0.2833, 0.9129], ["O", 0.3498, 0.0113, 0.6105], ["Ga", 0.6759, 0.0369, 0.9124], ["O", 0.8009, 0.6811, 0.494], ["O", 0.2466, 0.4854, 0.6918], ["O", 0.1456, 0.1385, 0.6208], ["O", 0.7575, 0.768, 0.7426], ["O", 0.9284, 0.177, 0.5789], ["O", 0.5422, 0.7371, 0.5119], ["Al", 0.6358, 0.1156, 0.5165], ["O", 0.3228, 0.595, 0.9517], ["O", 0.8819, 0.3193, 0.7], ["Ga", 0.5484, 0.1803, 0.6944], ["O", 0.4351, 0.7718, 0.6362], ["O", 0.3884, 0.8898, 0.979], ["O", 0.5065, 0.3157, 0.947], ["Ga", 0.1905, 0.4483, 0.5665], ["O", 0.8475, 0.7014, 0.9481], ["O", 0.0148, 0.5679, 0.6912], ["Al", 0.7234, 0.4557, 0.5838], ["O", 0.3255, 0.7093, 0.822], ["O", 0.201, 0.3689, 0.8225], ["O", 0.6268, 0.1639, 0.7969], ["O", 0.1819, 0.0557, 0.5449], ["O", 0.1113, 0.5126, 0.9669], ["O", 0.3505, 0.8968, 0.8573], ["O", 0.969, 0.2122, 0.504], ["O", 0.2136, 0.7314, 0.8969], ["O", 0.2219, 0.1168, 0.8564], ["Ga", 0.9787, 0.1487, 0.8465], ["O", 0.8148, 0.1775, 0.6488], ["Ga", 0.8349, 0.2179, 0.5343], ["O", 0.3476, 0.0895, 0.9244], ["O", 0.1834, 0.5349, 0.6081], ["O", 0.5758, 0.9236, 0.5922], ["O", 0.5912, 0.0712, 0.9672], ["O", 0.5835, 0.902, 0.7011], ["Ga", 0.4554, 0.0003, 0.9492], ["Ga", 0.9796, 0.8459, 0.6027], ["Ga", 0.0921, 0.3922, 0.9325], ["Ga", 0.2062, 0.2093, 0.8109], ["Ga", 0.1071, 0.1286, 0.5048], ["O", 0.9429, 0.4003, 0.4639], ["Ga", 0.0365, 0.6791, 0.6527], ["O", 0.5756, 0.3948, 0.5863], ["O", 0.7315, 0.1084, 0.5578], ["O", 0.1289, 0.6408, 0.4494], ["O", 0.7815, 0.4769, 0.94], ["Al", 0.8437, 0.1477, 0.7019], ["O", 0.0931, 0.729, 0.9549], ["O", 0.5302, 0.2135, 0.5256], ["Ga", 0.7787, 0.4929, 0.7935], ["O", 0.8503, 0.8782, 0.4638], ["O", 0.9668, 0.3039, 0.9486], ["O", 0.5929, 0.3034, 0.8607], ["O", 0.81, 0.4222, 0.6221], ["O", 0.6366, 0.6075, 0.4539], ["Ga", 0.0635, 0.4281, 0.8041], ["O", 0.2123, 0.1152, 0.7646], ["Al", 0.4343, 0.8797, 0.6023], ["O", 0.6958, 0.58, 0.56], ["Al", 0.2695, 0.5694, 0.6474], ["Al", 0.0545, 0.2353, 0.5957], ["O", 0.8311, 0.9871, 0.7031], ["O", 0.8601, 0.7563, 0.8275], ["O", 0.1647, 0.9253, 0.705], ["O", 0.8472, 0.9426, 0.6117], ["O", 0.1108, 0.5809, 0.8134], ["Al", 0.5067, 0.3632, 0.8993], ["O", 0.5048, 0.5069, 0.9001], ["O", 0.3645, 0.2461, 0.7887], ["O", 0.4737, 0.086, 0.8402], ["Ga", 0.379, 0.7636, 0.5106], ["Ga", 0.4761, 0.2373, 0.8272], ["Al", 0.1396, 0.5454, 0.7219], ["O", 0.0254, 0.3062, 0.6402], ["O", 0.1712, 0.4936, 0.8964], ["Ga", 0.8473, 0.8146, 0.5156], ["Al", 0.9586, 0.8626, 0.8435], ["O", 0.5429, 0.4701, 0.5055], ["O", 0.124, 0.4946, 0.5181], ["O", 0.7001, 0.7855, 0.6533], ["Ga", 0.5761, 0.871, 0.5378], ["O", 0.0007, 0.108, 0.6927], ["Ga", 0.715, 0.8549, 0.606], ["Al", 0.9815, 0.6366, 0.8359], ["O", 0.3946, 0.4864, 0.6395], ["O", 0.1068, 0.3184, 0.5578], ["Al", 0.1813, 0.7105, 0.799]]}, "structure_after_r2scan": {"lattice_angstrom": [[11.81, 0.0, 0.0], [0.0, 11.81, 0.0], [0.0, 0.0, 33.89]], "sites_fractional": [["In", 0.9679, 0.9638, 0.4364], ["In", 0.2692, 0.2784, 0.4356], ["In", 0.0095, 0.5159, 0.4249], ["In", 0.2475, 0.7482, 0.4241], ["In", 0.4816, 0.956, 0.4441], ["In", 0.8068, 0.2745, 0.4422], ["In", 0.5113, 0.492, 0.4355], ["In", 0.7465, 0.7315, 0.4377], ["P", 0.1328, 0.3759, 0.3884], ["P", 0.3802, 0.119, 0.4012], ["P", 0.117, 0.8799, 0.3893], ["P", 0.384, 0.6178, 0.3902], ["P", 0.6415, 0.3616, 0.397], ["P", 0.8835, 0.1245, 0.3949], ["P", 0.6244, 0.871, 0.3956], ["P", 0.8701, 0.6295, 0.3878], ["In", 0.0019, 0.2482, 0.3482], ["In", 0.2531, 0.0069, 0.3501], ["In", 0.0002, 0.7506, 0.3461], ["In", 0.2546, 0.5035, 0.3465], ["In", 0.5037, 0.245, 0.3521], ["In", 0.7473, 0.0019, 0.3511], ["In", 0.5031, 0.7518, 0.3487], ["In", 0.7447, 0.4949, 0.3487], ["P", 0.125, 0.125, 0.3049], ["P", 0.375, 0.375, 0.3049], ["P", 0.125, 0.625, 0.3049], ["P", 0.375, 0.875, 0.3049], ["P", 0.625, 0.125, 0.3049], ["P", 0.875, 0.375, 0.3049], ["P", 0.625, 0.625, 0.3049], ["P", 0.875, 0.875, 0.3049], ["In", 0.0, 0.0, 0.2614], ["In", 0.25, 0.25, 0.2614], ["In", 0.0, 0.5, 0.2614], ["In", 0.25, 0.75, 0.2614], ["In", 0.5, 0.0, 0.2614], ["In", 0.75, 0.25, 0.2614], ["In", 0.5, 0.5, 0.2614], ["In", 0.75, 0.75, 0.2614], ["P", 0.125, 0.375, 0.2178], ["P", 0.375, 0.125, 0.2178], ["P", 0.125, 0.875, 0.2178], ["P", 0.375, 0.625, 0.2178], ["P", 0.625, 0.375, 0.2178], ["P", 0.875, 0.125, 0.2178], ["P", 0.625, 0.875, 0.2178], ["P", 0.875, 0.625, 0.2178], ["In", 0.0, 0.25, 0.1742], ["In", 0.25, 0.0, 0.1742], ["In", 0.0, 0.75, 0.1742], ["In", 0.25, 0.5, 0.1742], ["In", 0.5, 0.25, 0.1742], ["In", 0.75, 0.0, 0.1742], ["In", 0.5, 0.75, 0.1742], ["In", 0.75, 0.5, 0.1742], ["P", 0.125, 0.125, 0.1307], ["P", 0.375, 0.375, 0.1307], ["P", 0.125, 0.625, 0.1307], ["P", 0.375, 0.875, 0.1307], ["P", 0.625, 0.125, 0.1307], ["P", 0.875, 0.375, 0.1307], ["P", 0.625, 0.625, 0.1307], ["P", 0.875, 0.875, 0.1307], ["In", 0.9975, 0.0019, 0.0869], ["In", 0.2581, 0.2432, 0.0863], ["In", 0.9939, 0.5031, 0.0855], ["In", 0.2384, 0.7607, 0.0888], ["In", 0.4965, 0.0046, 0.0849], ["In", 0.7428, 0.261, 0.0864], ["In", 0.501, 0.4969, 0.0875], ["In", 0.7503, 0.7493, 0.0864], ["P", 0.1326, 0.375, 0.0458], ["P", 0.3652, 0.115, 0.0377], ["P", 0.1088, 0.8692, 0.0423], ["P", 0.371, 0.6338, 0.0502], ["P", 0.615, 0.3755, 0.0384], ["P", 0.8726, 0.1355, 0.045], ["P", 0.6345, 0.885, 0.0431], ["P", 0.8522, 0.6115, 0.0401], ["In", 0.021, 0.2352, 0.0046], ["In", 0.2182, 0.9817, 0.9907], ["In", 0.9617, 0.7538, 0.0001], ["In", 0.2463, 0.5191, 0.0058], ["In", 0.508, 0.2268, 0.9951], ["In", 0.7569, 0.0182, 0.9974], ["In", 0.4862, 0.7679, 0.0086], ["In", 0.6917, 0.5261, 0.989], ["Al", 0.7153, 0.7845, 0.8016], ["Al", 0.7093, 0.2296, 0.7645], ["O", 0.1132, 0.8988, 0.594], ["O", 0.3193, 0.6116, 0.5034], ["O", 0.5528, 0.6377, 0.9716], ["O", 0.3702, 0.8234, 0.7163], ["O", 0.0031, 0.1286, 0.8997], ["Ga", 0.5166, 0.7601, 0.6785], ["Ga", 0.702, 0.2327, 0.8446], ["O", 0.3316, 0.4267, 0.5553], ["Al", 0.5746, 0.8328, 0.8883], ["Ga", 0.9111, 0.4593, 0.7188], ["O", 0.7859, 0.1114, 0.9411], ["O", 0.1594, 0.2545, 0.483], ["O", 0.073, 0.9879, 0.4841], ["Ga", 0.0399, 0.3517, 0.5021], ["O", 0.4582, 0.7361, 0.9007], ["Al", 0.8524, 0.5842, 0.9208], ["Al", 0.4522, 0.6115, 0.9331], ["O", 0.9497, 0.6027, 0.8856], ["Ga", 0.8548, 0.0078, 0.7769], ["O", 0.841, 0.243, 0.8703], ["O", 0.4224, 0.083, 0.7196], ["Ga", 0.2226, 0.7888, 0.7088], ["O", 0.1607, 0.9585, 0.9302], ["O", 0.3593, 0.4088, 0.4615], ["Al", 0.416, 0.4022, 0.5991], ["Ga", 0.0908, 0.2015, 0.673], ["Ga", 0.3214, 0.1934, 0.7389], ["O", 0.056, 0.7789, 0.8301], ["O", 0.4303, 0.2994, 0.7089], ["O", 0.1825, 0.6955, 0.6655], ["O", 0.7206, 0.9409, 0.7902], ["O", 0.0458, 0.4441, 0.7496], ["Al", 0.4528, 0.9398, 0.7306], ["Al", 0.3772, 0.4742, 0.5079], ["O", 0.5184, 0.9634, 0.9045], ["Ga", 0.3244, 0.365, 0.6764], ["Ga", 0.6418, 0.6221, 0.5118], ["Al", 0.8566, 0.3194, 0.649], ["Ga", 0.2389, 0.3781, 0.8757], ["Ga", 0.7969, 0.0936, 0.6049], ["O", 0.0299, 0.2356, 0.811], ["O", 0.7332, 0.3439, 0.7968], ["Ga", 0.5929, 0.0073, 0.8187], ["O", 0.9697, 0.8313, 0.6636], ["O", 0.3762, 0.3133, 0.8708], ["O", 0.7805, 0.5216, 0.7382], ["Ga", 0.98, 0.9477, 0.6982], ["Ga", 0.355, 0.8636, 0.8055], ["Ga", 0.1025, 0.9008, 0.5336], ["O", 0.96, 0.693, 0.605], ["O", 0.2228, 0.2468, 0.6955], ["O", 0.3887, 0.8599, 0.553], ["Ga", 0.4124, 0.1396, 0.6226], ["Al", 0.8858, 0.2039, 0.9195], ["O", 0.3575, 0.8398, 0.4622], ["O", 0.9536, 0.8639, 0.5451], ["O", 0.1681, 0.6775, 0.746], ["O", 0.6824, 0.079, 0.8621], ["Ga", 0.1595, 0.6329, 0.5009], ["O", 0.7063, 0.8766, 0.9135], ["O", 0.6749, 0.6265, 0.7931], ["O", 0.9246, 0.0069, 0.8285], ["O", 0.6051, 0.8337, 0.8382], ["Al", 0.3287, 0.7577, 0.8729], ["Al", 0.0986, 0.8326, 0.9164], ["O", 0.7142, 0.8395, 0.5517], ["Al", 0.1679, 0.6176, 0.9315], ["O", 0.2138, 0.867, 0.7828], ["Al", 0.8411, 0.8403, 0.9309], ["O", 0.5632, 0.6432, 0.7083], ["O", 0.7402, 0.3548, 0.5434], ["O", 0.3523, 0.2797, 0.6217], ["O", 0.5637, 0.9863, 0.4997], ["O", 0.4734, 0.9328, 0.782], ["O", 0.836, 0.1519, 0.7583], ["O", 0.9061, 0.5085, 0.8154], ["Ga", 0.1348, 0.9787, 0.7579], ["Ga", 0.7196, 0.8676, 0.7011], ["O", 0.5451, 0.1346, 0.6451], ["O", 0.1869, 0.7777, 0.5173], ["Ga", 0.5827, 0.3461, 0.5332], ["O", 0.9816, 0.9409, 0.755], ["Al", 0.6783, 0.6357, 0.7388], ["Ga", 0.1558, 0.1239, 0.9186], ["Al", 0.1879, 0.0243, 0.5967], ["O", 0.9569, 0.8598, 0.8971], ["Ga", 0.3475, 0.0504, 0.8745], ["O", 0.1332, 0.1332, 0.9758], ["O", 0.7304, 0.184, 0.4875], ["O", 0.6717, 0.2023, 0.7158], ["O", 0.8775, 0.9027, 0.9764], ["O", 0.176, 0.2868, 0.9162], ["O", 0.3337, 0.0104, 0.6118], ["Ga", 0.6637, 0.041, 0.9141], ["O", 0.7882, 0.6819, 0.4961], ["O", 0.2307, 0.4884, 0.6926], ["O", 0.1288, 0.1388, 0.6217], ["O", 0.7418, 0.7705, 0.7437], ["O", 0.9109, 0.1784, 0.5799], ["O", 0.5277, 0.7376, 0.5132], ["Al", 0.6218, 0.1158, 0.5162], ["O", 0.3106, 0.601, 0.9534], ["O", 0.8667, 0.3211, 0.701], ["Ga", 0.5321, 0.1834, 0.6955], ["O", 0.4196, 0.7696, 0.637], ["O", 0.381, 0.8883, 0.98], ["O", 0.5239, 0.3011, 0.9434], ["Ga", 0.1737, 0.4501, 0.5671], ["O", 0.8337, 0.7024, 0.949], ["O", 0.9992, 0.57, 0.6918], ["Al", 0.7052, 0.4546, 0.5845], ["O", 0.3123, 0.7145, 0.8226], ["O", 0.1838, 0.3697, 0.8252], ["O", 0.6144, 0.165, 0.7974], ["O", 0.167, 0.056, 0.5463], ["O", 0.1006, 0.5173, 0.9686], ["O", 0.3372, 0.9008, 0.8587], ["O", 0.9558, 0.2114, 0.505], ["O", 0.2023, 0.7332, 0.8974], ["O", 0.2112, 0.12, 0.8593], ["Ga", 0.9617, 0.1512, 0.8475], ["O", 0.7984, 0.1786, 0.6498], ["Ga", 0.8199, 0.2179, 0.5347], ["O", 0.3385, 0.0906, 0.9277], ["O", 0.1665, 0.5377, 0.6087], ["O", 0.5596, 0.9226, 0.5936], ["O", 0.5843, 0.067, 0.9688], ["O", 0.5678, 0.9039, 0.7018], ["Ga", 0.4474, 1.0, 0.951], ["Ga", 0.9629, 0.8475, 0.6035], ["Ga", 0.0798, 0.3965, 0.9345], ["Ga", 0.1903, 0.2096, 0.8128], ["Ga", 0.094, 0.1279, 0.5054], ["O", 0.9332, 0.3986, 0.4637], ["Ga", 0.0203, 0.6807, 0.6532], ["O", 0.5579, 0.3927, 0.5862], ["O", 0.7133, 0.1106, 0.5586], ["O", 0.1187, 0.6401, 0.4492], ["O", 0.7678, 0.4796, 0.9379], ["Al", 0.8278, 0.1479, 0.7026], ["O", 0.0813, 0.7329, 0.9549], ["O", 0.5154, 0.2143, 0.5232], ["Ga", 0.7657, 0.4954, 0.7942], ["O", 0.8404, 0.877, 0.4643], ["O", 0.9542, 0.3083, 0.9502], ["O", 0.5778, 0.313, 0.8577], ["O", 0.7897, 0.4215, 0.6234], ["O", 0.6258, 0.6084, 0.4551], ["Ga", 0.0526, 0.4351, 0.805], ["O", 0.1979, 0.1163, 0.766], ["Al", 0.4178, 0.8786, 0.6034], ["O", 0.6778, 0.5801, 0.5613], ["Al", 0.2533, 0.5714, 0.6479], ["Al", 0.0378, 0.2357, 0.5965], ["O", 0.8146, 0.9883, 0.7038], ["O", 0.8462, 0.7585, 0.8281], ["O", 0.1475, 0.9277, 0.7056], ["O", 0.8305, 0.9446, 0.6125], ["O", 0.0993, 0.5858, 0.8141], ["Al", 0.496, 0.3625, 0.8988], ["O", 0.4803, 0.505, 0.9019], ["O", 0.3477, 0.2505, 0.7895], ["O", 0.4589, 0.0898, 0.8406], ["Ga", 0.3649, 0.7639, 0.5114], ["Ga", 0.4593, 0.2409, 0.8275], ["Al", 0.1242, 0.5496, 0.7226], ["O", 0.0081, 0.3069, 0.6409], ["O", 0.1582, 0.4963, 0.8979], ["Ga", 0.8332, 0.8173, 0.5164], ["Al", 0.9435, 0.8651, 0.8444], ["O", 0.5273, 0.4712, 0.5058], ["O", 0.1093, 0.4953, 0.5184], ["O", 0.684, 0.786, 0.6542], ["Ga", 0.5606, 0.8718, 0.5391], ["O", 0.9844, 0.109, 0.6934], ["Ga", 0.6997, 0.855, 0.6068], ["Al", 0.9686, 0.641, 0.8361], ["O", 0.3772, 0.4865, 0.6397], ["O", 0.0906, 0.3199, 0.5589], ["Al", 0.1685, 0.716, 0.7996]]}, "definitions": "The barrier for holes is the channel's valence edge less the insulator's, and that for electrons is the insulator's conduction edge less the channel's. By our own rule, the glass's valence edge passes over one filled level for every 20 anions, which in oxides usually puts it 0.2 to 0.7 eV under the highest, and with nitrogen can put it further. Its conduction edge passes over up to as many empty levels that are spread over fewer than ten atoms.", "run_times": ["r²SCAN and HSE06 on the channel's crystal in our DFT code (8 atoms): 28 s on 16 vCPUs (AMD EPYC).", "melt, quench and vibrations of the glass with PET-MAD, 6 runs (125 atoms): 1,431 to 3,516 s each on 4 vCPUs (AMD EPYC, Intel Xeon).", "r²SCAN relaxation of the glass in our DFT code, 6 runs (125 atoms): 185 to 654 s each on 16 vCPUs (AMD EPYC, Intel Xeon).", "levels of the glass in our DFT code, once with HSE06 and twice with dielectric-dependent PBE0, 6 runs (125 atoms): 289 to 630 s each on 16 vCPUs (AMD EPYC, Intel Xeon).", "melt and quench of the insulator on the channel with PET-MAD, 10 runs (270 atoms): 1,260 to 2,231 s each on 16 vCPUs (AMD EPYC).", "r²SCAN relaxation of the stack in our DFT code, 10 runs (270 atoms): 179 to 487 s each on 16 vCPUs (AMD EPYC, Intel Xeon)."]}